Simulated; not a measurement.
{"formula": "Nb2Rh6B", "space_group": "Fm-3m", "property": "Bader charges", "method": {"name": "r²SCAN, with Bader's analysis of the density", "program": "our DFT code", "known_error": "In our tests on over 100 crystals, our DFT code's and VASP's mean charges of an element differed by 0.01 e in the median, and by about 0.3 e at most, in perchlorates, where our DFT code's match a calculation with all the electrons."}, "notes": ["A Bader charge is not an oxidation state: in a salt it's usually smaller, and in an alloy it also counts how the atoms share the space.", "Our own script averages the atoms' charges, and gives any maximum of the density on a bond between two like atoms of a non-metal or metalloid to those atoms.", "Electrons between the atoms, as in an electride, count as an atom's unless the density has a maximum there."], "values": {"mean_charges_e": {"Nb": 1.52, "Rh": -0.54, "B": 0.23}, "mean_basin_volumes_Å3": {"Nb": 12.7, "Rh": 15.5, "B": 5.3}}, "structure": {"cell": {"a": 7.913}, "sites": [["Nb", "8c", 0.25, 0.25, 0.25], ["Rh", "24e", 0.2575, 0, 0], ["B", "4a", 0, 0, 0]], "relaxed_in": "r²SCAN", "starting_structure": "a calculated one from the Open Quantum Materials Database"}, "ground_state": {"method": "r²SCAN", "program": "our DFT code", "energy_above_hull_meV_per_atom": 8, "magnetic_order": "none"}, "run_times": {"this_property": ["Our DFT code, r²SCAN single point with Bader charges (9 atoms, 9×9×9 k-mesh): 15 s on 4 vCPUs (AMD EPYC)."]}}